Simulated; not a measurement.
{"material": "amorphous Zr₂Al₂O₇", "defect": "C in place of O", "method": "These results are calculated by density functional theory, in the hybrid HSE06 unless a key names another functional. The film is modelled by 6 periodic cells, with no surface, which were chosen from 8 for a low energy and a wide gap. First the learned potential PET-MAD-S 1.6 quenched them from the melt at about 60 K/ps, with springs to keep hot anions from pairing. r²SCAN then aged each by keeping whichever of over 100 local disturbances lowered it, and r²SCAN+rVV10 relaxed it to zero stress. Plain r²SCAN then relaxed its atoms once more. Each site is a random O atom of a cell. The film only relaxes about the defect, and isn't melted or annealed with it, so an impurity that was there during growth may be bonded otherwise. Our plane-wave PAW DFT code relaxed each charge at fixed volume and spin, first in r²SCAN (500 eV) from distorted starts and from the neighbouring charges' structures, and then in HSE06 (450 eV) from the best of those, at Γ. Spin–orbit coupling and zero-point motion are left out. Charged cells have Kumagai and Oba's correction, and vertical levels that of Gake et al., both in our own code, with the film's dielectric constants from perturbation theory in r²SCAN, at Γ in one to three of its cells.", "known_error": "In our tests, mostly on vacancies, H and main-group guests in oxides and nitrides, a site's thermodynamic level in HSE06 moved by 0.05 eV in VASP at the same structures (root mean square), by 0.2 in a cell four times as large, and by 0.2 with 60% more starts, which moved a mean of six sites by 0.1. Most hardly moved, and a few by 1 eV or more. Those starts moved HSE06's vertical levels by 0.4 eV, and formation energies in both HSE06 and r²SCAN by 0.2, apart from two sites in Si₃N₄. Where we compared them, HSE06's gaps of such cells lay from about 1.5 eV under measured ones (SiO₂ and AlN) to about 1 over (Nb₂O₅), so whether a level near an edge is in a real film's gap isn't settled.", "check_against_measurements": "In HSE06, eleven vertical levels in amorphous oxides were 0.9 eV from measured absorption, photoemission and detrapping energies (root mean square), which misses our bar of 0.6, though an absorption also has the attraction that these leave out. The error in a change was 1.2 eV, against 2.1 for predicting none. HSE06's thermodynamic levels in two silicate glasses failed against redox potentials in melts: under 80% of pairs were in order, and changes were worse than predicting none. A melt compensates each charge and these cells don't, and the errors follow the defect's charge, by about 1 eV for each unit.", "definitions": "A level is the Fermi level at which two relaxed charges are equal in energy, whatever barrier lies between them. A vertical level keeps the atoms of its first charge, and has no attraction between electron and hole. Each method's edges are its own highest filled and lowest empty levels of the same cell with nothing added. They can be tail states, and they and the film's own traps can lie on the miscoordinated atoms that a fast quench leaves. U is the level at which a charge gains an electron less that at which it loses one. It is given only at sites where every carrier is on or beside the defect, so its mean needn't be the difference of the mean levels. A carrier counts as spread if under about half of it lies in a sphere of 15 atoms' volume. So small a cell can't hold a shallow, hydrogen-like state. A state with no unpaired electron is spin-restricted. Each method has its own state of each charge, which is the lowest that it found, except that one with a spread carrier has to be 0.7 eV lower to count, and one with a carrier trapped elsewhere 0.5 eV. Charges that weren't tried can be lower, as the film itself can trap further carriers. A bond is any contact within 0.45 Å of the covalent radii's sum that no third atom bridges at over 80°. Formation energies have the Fermi level at the method's own valence edge, and exchange atoms with graphite and O₂ molecules. They leave out what the glass itself gained, where undoing the defect shows a gain. An atom's spin or share is that in its Voronoi cell.", "charges_tried": ["+2", "+1", "0", "−1", "−2"], "site": "4 of 6", "place_angstrom": [6.79, 1.08, 0.3], "bonds_of_the_O_that_was_there_in_r2scan": "Al at 1.73, Zr at 1.90 Å", "the_host_cells_atoms_by_number_of_bonds_in_r2scan": {"Al": {"4": 10, "5": 8, "6": 2}, "O": {"2": 2, "3": 54, "4": 13, "5": 1}, "Zr": {"5": 1, "6": 8, "7": 10, "8": 1}}, "structure_before_relaxing_made_from_the_r2scan_host": {"lattice_angstrom": [[10.825, 0.363, -0.146], [0.36, 10.8, 0.11], [-0.147, 0.114, 10.931]], "positions_angstrom": {"Al1": [8.62, 1.6, 8.9], "Al2": [7.58, 10.21, 0.3], "Al3": [9.9, 3.07, 6.56], "Al4": [7.28, 7.01, 9.49], "Al5": [2.55, 7.29, 1.94], "Al6": [4.23, 2.61, 1.33], "Al7": [7.4, 5.77, 1.21], "Al8": [0.47, 0.32, 7.69], "Al9": [0.63, 0.97, 4.49], "Al10": [3.41, 1.1, 4.15], "Al11": [5.43, 6.5, 3.53], "Al12": [4.3, 4.5, 7.26], "Al13": [2.96, 9.18, 3.81], "Al14": [6.0, 3.12, 3.83], "Al15": [-0.04, 1.85, 0.77], "Al16": [7.26, 8.46, 2.86], "Al17": [5.66, 9.37, 5.38], "Al18": [8.4, 4.58, 8.65], "Al19": [2.14, 2.72, 6.81], "Al20": [8.94, 8.15, 7.1], "O21": [10.21, 2.54, 4.97], "O22": [6.53, 9.32, 1.5], "O23": [3.67, 8.76, 9.24], "O24": [0.43, 10.71, 1.55], "O25": [4.21, 10.71, 0.08], "O26": [4.81, 0.51, 8.17], "O27": [4.79, 2.16, 4.75], "O28": [2.15, 1.82, 5.27], "O29": [8.53, 4.0, 7.0], "O30": [3.69, 6.69, 3.3], "O31": [4.61, 6.11, 6.29], "O32": [0.76, 6.1, 5.64], "O33": [2.18, 10.78, 3.63], "O34": [6.29, 4.76, 0.22], "O35": [-0.23, 4.74, 3.29], "O36": [3.4, 4.2, 1.33], "O37": [8.05, 9.9, 3.7], "O38": [4.32, 10.17, 4.61], "O39": [8.63, 4.89, 4.64], "O40": [10.26, 11.22, 3.91], "O41": [4.17, 5.38, 8.77], "O42": [3.5, 7.03, 0.4], "O43": [6.34, 9.62, 10.0], "O44": [1.32, 6.0, 1.52], "O45": [7.97, 8.26, 8.53], "O46": [9.11, 2.29, 1.45], "O47": [7.23, 1.41, 7.67], "O48": [8.36, 7.0, 5.92], "O49": [5.66, 8.69, 7.03], "O50": [9.15, 9.68, 1.04], "O51": [2.59, 8.17, 5.22], "O52": [3.8, 2.76, 7.63], "O53": [1.46, 5.86, 9.66], "O54": [1.82, 1.6, 0.18], "O55": [6.36, 6.85, 2.08], "O56": [3.65, 8.99, 2.11], "O57": [10.57, 7.65, 7.48], "O58": [10.7, 8.15, 10.39], "O59": [1.82, 1.35, 8.07], "O60": [0.53, 3.49, 7.22], "O61": [8.59, 10.71, 9.57], "O62": [8.31, 6.47, 10.85], "O63": [1.35, 8.34, 2.83], "O64": [5.57, 7.18, 9.95], "O65": [4.28, 2.88, 10.47], "O66": [8.04, 4.44, 2.07], "O67": [5.87, 3.84, 6.74], "O68": [10.41, 8.63, 4.76], "O69": [8.05, 3.19, 9.64], "O70": [8.78, 9.86, 6.69], "O71": [3.44, 1.49, 2.39], "O72": [2.33, 7.25, 7.62], "O73": [7.53, 2.31, 4.31], "O74": [1.0, 10.54, 6.13], "O75": [5.95, 4.93, 4.22], "O76": [0.12, 3.72, 0.63], "O77": [2.59, 4.58, 6.71], "O78": [10.08, 1.5, 10.01], "O79": [9.78, 1.59, 7.48], "O80": [2.48, 4.45, 4.0], "O81": [8.9, 7.62, 2.83], "O82": [6.11, 8.03, 4.27], "O83": [0.55, 2.24, 2.78], "O84": [1.88, 9.37, 0.04], "O85": [9.94, 5.39, 8.88], "O86": [7.17, 5.76, 8.25], "O87": [0.75, 9.53, 8.53], "O88": [5.77, 2.88, 2.13], "O89": [6.55, 10.82, 5.9], "Zr90": [4.49, 7.41, 8.03], "Zr91": [0.79, 5.48, 7.75], "Zr92": [1.76, 7.99, 9.61], "Zr93": [8.18, 0.37, 4.97], "Zr94": [7.35, 2.85, 0.66], "Zr95": [2.52, 10.81, 1.46], "Zr96": [4.41, 5.19, -0.19], "Zr97": [9.41, 3.4, 3.21], "Zr98": [10.46, 10.26, 10.58], "Zr99": [5.48, 1.82, 6.74], "Zr100": [9.79, 6.57, 4.32], "Zr101": [1.53, 4.06, 2.33], "Zr102": [7.21, 5.27, 6.0], "Zr103": [2.76, 5.99, 5.14], "Zr104": [10.26, 9.55, 2.82], "Zr105": [10.56, 6.12, 10.76], "Zr106": [4.77, 8.91, 11.19], "Zr107": [3.39, 1.39, 9.45], "Zr108": [0.95, 8.51, 6.37], "Zr109": [7.04, 10.16, 8.16], "C110": [6.79, 1.08, 0.3]}}, "gap_in_hse06_ev": 5.17, "gap_in_r2scan_ev": 4.0, "levels": [{"charges": "+2/+1", "above_valence_edge_in_hse06_ev": 3.01, "below_conduction_edge_in_hse06_ev": 2.16, "above_valence_edge_in_r2scan_ev": 2.15}, {"charges": "+1/0", "above_valence_edge_in_hse06_ev": 3.22, "below_conduction_edge_in_hse06_ev": 1.96, "above_valence_edge_in_r2scan_ev": 2.46}, {"charges": "0/−1", "above_valence_edge_in_hse06_ev": 4.05, "below_conduction_edge_in_hse06_ev": 1.13, "above_valence_edge_in_r2scan_ev": 3.1}, {"charges": "−1/−2", "above_valence_edge_in_hse06_ev": 3.19, "below_conduction_edge_in_hse06_ev": 1.98, "above_valence_edge_in_r2scan_ev": 2.54}, {"charges": "0/−2", "above_valence_edge_in_hse06_ev": 3.62, "below_conduction_edge_in_hse06_ev": 1.55, "above_valence_edge_in_r2scan_ev": 2.82}], "vertical_levels": [{"from_charge": "+1", "to_charge": "+2", "above_valence_edge_in_hse06_ev": 1.22, "below_conduction_edge_in_hse06_ev": 3.96}, {"from_charge": "+1", "to_charge": "0", "above_valence_edge_in_hse06_ev": 4.33, "below_conduction_edge_in_hse06_ev": 0.84}, {"from_charge": "0", "to_charge": "+1", "above_valence_edge_in_hse06_ev": 2.08, "below_conduction_edge_in_hse06_ev": 3.09}, {"from_charge": "−1", "to_charge": "0", "above_valence_edge_in_hse06_ev": 1.72, "below_conduction_edge_in_hse06_ev": 3.45}, {"from_charge": "−1", "to_charge": "−2", "above_valence_edge_in_hse06_ev": 4.94, "below_conduction_edge_in_hse06_ev": 0.23}, {"from_charge": "−2", "to_charge": "−1", "above_valence_edge_in_hse06_ev": 1.96, "below_conduction_edge_in_hse06_ev": 3.22}], "u_by_charge_in_hse06_ev": {"+1": 0.2, "0": 0.83, "−1": -0.86}, "gained_by_the_glass_itself_in_r2scan_ev": 0.05, "states_in_hse06": [{"charge": "+2", "unpaired_electrons": 0, "carriers": "on or beside the defect", "lowest_of_the_charges_tried_at_fermi_levels": "below 3.01 eV", "formation_energy_in_r2scan_ev": 2.78, "correction_included_in_hse06_ev": 0.42, "bonds_of_the_added_C": "O at 1.48, O at 1.48, Al at 2.00, Zr at 2.29 Å", "new_bonds_between_anions": ["O25–C110 at 1.48 Å", "O65–C110 at 1.47 Å"], "other_minima": [{"uncorrected_energy_over_this_in_hse06_ev": 0.47, "unpaired_electrons": 2}], "unpaired_electrons_tried_in_either_method": [0, 2], "starts": {"HSE06": 2, "r²SCAN": 22}, "largest_force_ev_per_angstrom": 0.042, "relaxed_positions_of_atoms_that_moved_over_0.15_angstrom": {"Al7": [7.67, 6.08, 1.51], "Al11": [5.37, 6.49, 3.36], "Al12": [4.29, 4.47, 7.42], "Al16": [7.31, 8.64, 2.91], "Al19": [2.17, 2.64, 6.94], "O22": [6.62, 9.21, 1.4], "O23": [3.74, 9.06, 9.22], "O25": [4.45, 10.9, 0.32], "O26": [4.82, 0.25, 7.66], "O34": [6.32, 4.52, -0.12], "O36": [3.53, 4.07, 1.02], "O37": [8.24, 9.9, 3.65], "O42": [3.4, 7.24, 0.32], "O43": [6.2, 9.8, 9.89], "O44": [1.4, 5.85, 1.48], "O51": [2.54, 8.04, 5.11], "O52": [3.87, 2.64, 7.7], "O53": [1.39, 6.01, 9.61], "O54": [1.68, 1.93, 0.66], "O55": [5.92, 6.5, 1.67], "O56": [3.73, 9.13, 2.09], "O58": [10.91, 8.28, 10.63], "O59": [1.85, 1.16, 8.07], "O63": [1.4, 8.42, 2.67], "O65": [6.18, 1.21, 11.1], "O68": [10.43, 8.5, 4.52], "O71": [3.4, 1.57, 2.52], "O72": [2.36, 7.44, 7.69], "O76": [-0.05, 3.8, 0.69], "O80": [2.49, 4.39, 3.83], "O81": [8.42, 7.23, 2.73], "O82": [6.05, 8.06, 4.07], "O83": [0.47, 2.28, 2.96], "O84": [2.03, 9.8, -0.14], "O87": [0.59, 9.53, 8.64], "O89": [6.64, 10.76, 5.72], "Zr92": [1.81, 8.14, 9.64], "Zr95": [2.48, 10.93, 1.55], "Zr96": [4.64, 5.43, -0.04], "Zr101": [1.6, 3.86, 2.13], "Zr103": [2.75, 5.84, 5.07], "Zr104": [10.33, 9.73, 2.75], "Zr107": [3.53, 0.53, 9.08], "Zr108": [0.91, 8.4, 6.23], "C110": [4.9, 1.3, -0.12]}}, {"charge": "+1", "unpaired_electrons": 1, "carriers": "on or beside the defect", "lowest_of_the_charges_tried_at_fermi_levels": "above 3.01 eV and below 3.22 eV", "formation_energy_in_r2scan_ev": 4.93, "correction_included_in_hse06_ev": 0.06, "bonds_of_the_added_C": "O at 1.37, Al at 2.15, Zr at 2.27, Zr at 2.38 Å", "new_bonds_between_anions": ["O36–C110 at 1.37 Å"], "atoms_with_most_spin": [{"atom": "C110", "spin": 0.55}, {"atom": "O36", "spin": 0.17, "from_the_added_atom_angstrom": 1.4, "bonds": "C at 1.37, Zr at 2.15, Zr at 2.25 Å"}, {"atom": "Zr107", "spin": 0.13, "from_the_added_atom_angstrom": 2.4, "bonds": "O at 2.05, O at 2.08, O at 2.18, O at 2.23, O at 2.24, C at 2.38 Å"}], "unpaired_electrons_tried_in_either_method": [1, 3], "starts": {"HSE06": 1, "r²SCAN": 29}, "largest_force_ev_per_angstrom": 0.011, "relaxed_positions_of_atoms_that_moved_over_0.15_angstrom": {"Al6": [4.91, 1.54, 1.23], "Al7": [7.6, 5.96, 1.43], "Al9": [0.69, 0.88, 4.72], "O21": [10.42, 2.66, 4.92], "O25": [4.39, 10.92, 0.25], "O34": [6.72, 4.82, 0.02], "O36": [3.44, 3.95, 0.83], "O39": [8.76, 4.8, 4.7], "O40": [10.26, 11.32, 4.03], "O51": [2.46, 8.09, 5.16], "O52": [3.76, 2.82, 7.79], "O55": [5.91, 6.47, 1.76], "O58": [10.81, 8.23, 10.51], "O61": [8.52, 10.79, 9.68], "O62": [8.44, 6.63, 10.93], "O63": [1.37, 8.44, 2.71], "O65": [6.4, 1.21, 11.47], "O68": [10.39, 8.54, 4.55], "O71": [3.66, 1.22, 2.45], "O78": [10.17, 1.49, 9.88], "O80": [2.56, 4.43, 3.85], "O81": [8.39, 7.17, 2.74], "O83": [0.63, 2.32, 2.56], "O84": [1.96, 9.54, 0.0], "O87": [0.63, 9.52, 8.63], "Zr94": [7.41, 3.0, 0.7], "Zr96": [4.8, 5.34, -0.11], "Zr97": [9.55, 3.4, 3.17], "Zr101": [1.64, 4.05, 2.16], "Zr104": [10.35, 9.79, 2.81], "Zr107": [3.27, 1.5, 9.54], "C110": [4.19, 3.15, 0.0]}}, {"charge": "0", "unpaired_electrons": 0, "carriers": "on or beside the defect", "lowest_of_the_charges_tried_at_fermi_levels": "above 3.22 eV and below 3.62 eV", "formation_energy_in_r2scan_ev": 7.39, "bonds_of_the_added_C": "O at 1.49, Al at 2.08, Zr at 2.17, Zr at 2.27 Å", "new_bonds_between_anions": ["O36–C110 at 1.49 Å"], "unpaired_electrons_tried_in_either_method": [0, 2], "starts": {"HSE06": 1, "r²SCAN": 33}, "largest_force_ev_per_angstrom": 0.035, "relaxed_positions_of_atoms_that_moved_over_0.15_angstrom": {"Al6": [4.91, 1.62, 1.21], "Al7": [7.6, 5.97, 1.42], "Al9": [0.67, 0.88, 4.71], "Al15": [0.01, 1.92, 0.64], "Al16": [7.28, 8.59, 2.95], "Al20": [8.81, 8.08, 7.11], "O21": [10.39, 2.66, 4.88], "O25": [4.37, 10.89, 0.25], "O34": [6.73, 4.82, 0.01], "O35": [-0.19, 4.84, 3.14], "O36": [3.44, 3.96, 0.85], "O39": [8.78, 4.8, 4.68], "O40": [10.25, 11.31, 4.05], "O47": [7.29, 1.31, 7.55], "O51": [2.44, 8.1, 5.16], "O55": [5.9, 6.45, 1.77], "O58": [10.78, 8.23, 10.48], "O61": [8.52, 10.79, 9.68], "O62": [8.43, 6.64, 10.93], "O65": [6.41, 1.19, 11.52], "O68": [10.38, 8.55, 4.57], "O71": [3.66, 1.23, 2.44], "O73": [7.41, 2.27, 4.62], "O78": [10.17, 1.48, 9.87], "O80": [2.54, 4.44, 3.84], "O81": [8.38, 7.18, 2.74], "O83": [0.66, 2.35, 2.55], "O84": [1.94, 9.51, 0.02], "O88": [5.89, 2.82, 2.21], "Zr93": [8.1, 0.38, 5.12], "Zr94": [7.39, 3.0, 0.71], "Zr96": [4.78, 5.26, -0.12], "Zr97": [9.62, 3.47, 3.11], "Zr101": [1.73, 4.05, 2.08], "Zr104": [10.33, 9.79, 2.82], "Zr107": [3.31, 1.59, 9.57], "C110": [4.18, 3.08, -0.08]}}, {"charge": "−1", "unpaired_electrons": 1, "carriers": "on or beside the defect", "formation_energy_in_r2scan_ev": 10.5, "correction_included_in_hse06_ev": 0.16, "bonds_of_the_added_C": "Al at 2.04, Zr at 2.14, Zr at 2.28, Zr at 2.95 Å", "atoms_with_most_spin": [{"atom": "C110", "spin": 0.72}], "unpaired_electrons_tried_in_either_method": [1], "starts": {"HSE06": 2, "r²SCAN": 32}, "largest_force_ev_per_angstrom": 0.01, "relaxed_positions_of_atoms_that_moved_over_0.15_angstrom": {"Al6": [4.98, 1.59, 1.15], "Al7": [7.58, 5.96, 1.43], "Al9": [0.67, 0.91, 4.65], "Al11": [5.33, 6.44, 3.43], "Al15": [0.07, 1.96, 0.63], "Al20": [8.81, 8.06, 7.13], "O21": [10.36, 2.66, 4.86], "O22": [6.58, 9.16, 1.48], "O25": [4.39, 10.83, 0.22], "O34": [6.75, 4.85, 0.04], "O35": [-0.2, 4.87, 3.17], "O36": [3.47, 4.43, 1.27], "O39": [8.75, 4.8, 4.68], "O42": [3.41, 7.18, 0.29], "O46": [9.21, 2.38, 1.31], "O47": [7.27, 1.29, 7.58], "O51": [2.44, 8.15, 5.19], "O55": [5.91, 6.5, 1.79], "O62": [8.43, 6.66, 10.95], "O63": [1.37, 8.46, 2.74], "O65": [6.51, 1.13, 11.59], "O68": [10.38, 8.57, 4.57], "O71": [3.73, 1.2, 2.39], "O73": [7.36, 2.24, 4.7], "O76": [0.22, 3.82, 0.52], "O78": [10.2, 1.5, 9.86], "O79": [9.76, 1.56, 7.32], "O81": [8.39, 7.17, 2.76], "O83": [0.69, 2.38, 2.54], "O84": [1.94, 9.54, -0.03], "O88": [5.93, 2.78, 2.2], "Zr93": [8.11, 0.35, 5.1], "Zr96": [4.74, 5.1, -0.08], "Zr97": [9.65, 3.48, 3.07], "Zr101": [1.73, 4.18, 2.15], "Zr104": [10.35, 9.78, 2.8], "C110": [4.67, 2.84, -0.43]}}, {"charge": "−2", "unpaired_electrons": 0, "lowest_of_the_charges_tried_at_fermi_levels": "above 3.62 eV", "formation_energy_in_r2scan_ev": 13.03, "correction_included_in_hse06_ev": 0.35, "bonds_of_the_added_C": "Al at 2.02, Zr at 2.04, Zr at 2.04, Zr at 2.82 Å", "unpaired_electrons_tried_in_either_method": [0], "starts": {"HSE06": 1, "r²SCAN": 12}, "largest_force_ev_per_angstrom": 0.017, "relaxed_positions_of_atoms_that_moved_over_0.15_angstrom": {"Al6": [4.86, 1.55, 1.08], "Al15": [-0.16, 1.88, 0.88], "O21": [10.02, 2.4, 5.01], "O22": [6.53, 9.18, 1.42], "O23": [3.7, 8.9, 9.19], "O25": [4.27, 10.83, 0.22], "O26": [4.87, 0.44, 7.84], "O34": [6.43, 4.83, 0.15], "O36": [3.25, 4.3, 1.23], "O42": [3.32, 7.28, 0.29], "O43": [6.25, 9.9, 9.96], "O52": [3.85, 2.71, 7.42], "O54": [1.65, 1.85, 0.72], "O58": [10.8, 8.23, 10.48], "O61": [8.53, 10.82, 9.67], "O64": [5.66, 7.4, 9.87], "O65": [6.46, 1.1, 11.74], "O71": [3.72, 1.16, 2.39], "O76": [-0.06, 3.79, 0.74], "O83": [0.42, 2.23, 2.95], "O84": [1.88, 9.67, -0.1], "Zr96": [4.48, 4.51, -0.26], "Zr99": [5.58, 1.86, 6.59], "Zr101": [1.58, 3.95, 2.19], "Zr107": [3.64, 1.23, 9.23], "C110": [4.82, 2.55, -0.67]}}]}